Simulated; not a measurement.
{"formula": "Ba2Fe2As4O11", "space_group": "I4/mcm", "property": "infrared spectrum", "method": {"name": "r²SCAN+U (U = 2.5 eV on Fe), from the harmonic vibrations at Γ and the Born charges, with those charges from Berry phases, and with the electronic permittivity in HSE06", "program": "dft", "known_error": "In our tests of r²SCAN on 200 measured infrared and Raman lines of 41 crystals, half of the frequencies were within 1.6% and nine in ten within 7%, soft ones worst, but no intensity was compared with a measurement; none of those tests was on a magnet."}, "notes": ["In our tests HSE06's electronic permittivity was 5% below the measured one in MnO, and 7 to 25% below PBEsol+U's in four oxides.", "By symmetry, the optical modes are 8A1g + 5B1g + 7B2g + 15Eg, seen in Raman spectra alone; 8A2u + 15Eu, seen in infrared spectra alone; and 5A1u + 7A2g + 7B1u + 4B2u, seen in neither.", "Only a few kinds of bond are examined in naming a mode's motion, so it may also stretch others.", "The lines are at their harmonic, transverse frequencies. Stability away from Γ wasn't calculated. Intensities are areas, averaged over directions and for a mole of the formula as it's written. A relative one has the largest as 100, and is null where symmetry forbids the line. Brackets give the direction of the field that is absorbed. Only the main shares of the kinetic energy are given.", "The remaining notes are on the crystal's structure and ground state.", "In our tests on oxides, the gap in r²SCAN with a U missed measured ones by 0.5 eV on average, and was about as often too wide as too narrow.", "r²SCAN+U can choose the wrong magnetic order, or give one to a crystal that really has none."], "values": {"infrared_active_lines": 23, "strongest_line_cm-1": 296, "its_intensity_km_per_mol": 4363, "total_intensity_km_per_mol": 13497, "highest_polar_longitudinal_frequency_cm-1": 896, "lines": [{"frequency_cm-1": 58, "symmetry": "Eg", "relative_intensity": null, "raman_active": true, "kinetic_energy": "As 36%, Ba 35%, O 25%"}, {"frequency_cm-1": 70, "symmetry": "A2g", "relative_intensity": null, "raman_active": false, "kinetic_energy": "Ba 42%, Fe 27%, O 17%"}, {"frequency_cm-1": 73, "symmetry": "Eg", "relative_intensity": null, "raman_active": true, "kinetic_energy": "As 53%, O 19%, Ba 16%"}, {"frequency_cm-1": 76, "symmetry": "B2g", "relative_intensity": null, "raman_active": true, "kinetic_energy": "As 49%, Ba 31%, O 20%"}, {"frequency_cm-1": 78, "symmetry": "B1g", "relative_intensity": null, "raman_active": true, "kinetic_energy": "Ba 99%"}, {"frequency_cm-1": 84, "symmetry": "B1u", "relative_intensity": null, "raman_active": false, "kinetic_energy": "Ba 83%"}, {"frequency_cm-1": 88, "symmetry": "Eu (⊥ c)", "relative_intensity": 0, "raman_active": false, "kinetic_energy": "Ba 68%, As 16%"}, {"frequency_cm-1": 95, "symmetry": "A1g", "relative_intensity": null, "raman_active": true, "kinetic_energy": "Ba 84%"}, {"frequency_cm-1": 105, "symmetry": "Eu (⊥ c)", "relative_intensity": 3, "raman_active": false, "kinetic_energy": "Ba 59%, As 17%"}, {"frequency_cm-1": 107, "symmetry": "B1u", "relative_intensity": null, "raman_active": false, "kinetic_energy": "As 68%, O 30%"}, {"frequency_cm-1": 108, "symmetry": "Eg", "relative_intensity": null, "raman_active": true, "kinetic_energy": "O 45%, As 33%, Fe 16%"}, {"frequency_cm-1": 113, "symmetry": "A2g", "relative_intensity": null, "raman_active": false, "kinetic_energy": "Ba 52%, O 22%"}, {"frequency_cm-1": 119, "symmetry": "B2u", "relative_intensity": null, "raman_active": false, "kinetic_energy": "As 71%, O 29%"}, {"frequency_cm-1": 122, "symmetry": "Eu (⊥ c)", "relative_intensity": 0, "raman_active": false, "kinetic_energy": "As 57%, O 25%"}, {"frequency_cm-1": 126, "symmetry": "Eu (⊥ c)", "relative_intensity": 0, "raman_active": false, "kinetic_energy": "O 43%, As 31%, Ba 25%"}, {"frequency_cm-1": 126, "symmetry": "A2u (∥ c)", "relative_intensity": 1, "raman_active": false, "kinetic_energy": "Fe 33%, O 31%, As 21%"}, {"frequency_cm-1": 129, "symmetry": "Eg", "relative_intensity": null, "raman_active": true, "kinetic_energy": "Ba 42%, As 40%"}, {"frequency_cm-1": 130, "symmetry": "A1u", "relative_intensity": null, "raman_active": false, "kinetic_energy": "As 52%, O 47%"}, {"frequency_cm-1": 137, "symmetry": "A1g", "relative_intensity": null, "raman_active": true, "kinetic_energy": "As 69%, O 26%"}, {"frequency_cm-1": 138, "symmetry": "B1g", "relative_intensity": null, "raman_active": true, "kinetic_energy": "As 74%, O 26%"}, {"frequency_cm-1": 149, "symmetry": "B2g", "relative_intensity": null, "raman_active": true, "kinetic_energy": "Ba 66%, As 22%"}, {"frequency_cm-1": 152, "symmetry": "A2u (∥ c)", "relative_intensity": 4, "raman_active": false, "kinetic_energy": "Ba 48%, As 36%, O 16%"}, {"frequency_cm-1": 156, "symmetry": "Eu (⊥ c)", "relative_intensity": 0, "raman_active": false, "kinetic_energy": "As 50%, O 41%"}, {"frequency_cm-1": 158, "symmetry": "Eg", "relative_intensity": null, "raman_active": true, "kinetic_energy": "O 49%, As 38%"}, {"frequency_cm-1": 163, "symmetry": "A2g", "relative_intensity": null, "raman_active": false, "kinetic_energy": "O 36%, Fe 33%, As 27%"}, {"frequency_cm-1": 171, "symmetry": "B2g", "relative_intensity": null, "raman_active": true, "kinetic_energy": "As 69%, O 29%"}, {"frequency_cm-1": 175, "symmetry": "B1u", "relative_intensity": null, "raman_active": false, "kinetic_energy": "As 56%, O 30%"}, {"frequency_cm-1": 189, "symmetry": "Eu (⊥ c)", "relative_intensity": 0, "raman_active": false, "kinetic_energy": "O 71%"}, {"frequency_cm-1": 190, "symmetry": "A1g", "relative_intensity": null, "raman_active": true, "kinetic_energy": "As 66%, O 23%"}, {"frequency_cm-1": 191, "symmetry": "Eg", "relative_intensity": null, "raman_active": true, "kinetic_energy": "O 94%"}, {"frequency_cm-1": 198, "symmetry": "A2u (∥ c)", "relative_intensity": 2, "raman_active": false, "kinetic_energy": "As 54%, Fe 26%, O 15%"}, {"frequency_cm-1": 217, "symmetry": "Eg", "relative_intensity": null, "raman_active": true, "kinetic_energy": "Fe 42%, O 41%, As 16%"}, {"frequency_cm-1": 227, "symmetry": "A1u", "relative_intensity": null, "raman_active": false, "kinetic_energy": "O 80%, As 17%"}, {"frequency_cm-1": 238, "symmetry": "Eu (⊥ c)", "relative_intensity": 0, "raman_active": false, "kinetic_energy": "Fe 56%, O 40%"}, {"frequency_cm-1": 239, "symmetry": "A1g", "relative_intensity": null, "raman_active": true, "kinetic_energy": "O 96%"}, {"frequency_cm-1": 241, "symmetry": "A2g", "relative_intensity": null, "raman_active": false, "kinetic_energy": "O 68%, As 25%"}, {"frequency_cm-1": 244, "symmetry": "A2u (∥ c)", "relative_intensity": 0, "raman_active": false, "kinetic_energy": "O 86%"}, {"frequency_cm-1": 262, "symmetry": "Eu (⊥ c)", "relative_intensity": 1, "raman_active": false, "kinetic_energy": "O 49%, Fe 42%"}, {"frequency_cm-1": 266, "symmetry": "Eg", "relative_intensity": null, "raman_active": true, "kinetic_energy": "Fe 56%, O 41%"}, {"frequency_cm-1": 280, "symmetry": "B2u", "relative_intensity": null, "raman_active": false, "kinetic_energy": "O 95%"}, {"frequency_cm-1": 296, "symmetry": "Eu (⊥ c)", "relative_intensity": 100, "raman_active": false, "kinetic_energy": "O 68%, Fe 26%"}, {"frequency_cm-1": 296, "symmetry": "Eg", "relative_intensity": null, "raman_active": true, "kinetic_energy": "O 67%, Fe 28%"}, {"frequency_cm-1": 298, "symmetry": "B1g", "relative_intensity": null, "raman_active": true, "kinetic_energy": "O 98%"}, {"frequency_cm-1": 313, "symmetry": "A1u", "relative_intensity": null, "raman_active": false, "kinetic_energy": "O 44%, Fe 40%, As 16%"}, {"frequency_cm-1": 320, "symmetry": "B1u", "relative_intensity": null, "raman_active": false, "kinetic_energy": "O 86%"}, {"frequency_cm-1": 336, "symmetry": "B2g", "relative_intensity": null, "raman_active": true, "kinetic_energy": "O 86%"}, {"frequency_cm-1": 339, "symmetry": "Eg", "relative_intensity": null, "raman_active": true, "kinetic_energy": "O 87%"}, {"frequency_cm-1": 348, "symmetry": "Eu (⊥ c)", "relative_intensity": 3, "raman_active": false, "kinetic_energy": "O 88%"}, {"frequency_cm-1": 355, "symmetry": "B1g", "relative_intensity": null, "raman_active": true, "kinetic_energy": "O 95%"}, {"frequency_cm-1": 356, "symmetry": "A1g", "relative_intensity": null, "raman_active": true, "kinetic_energy": "Fe 76%, O 16%"}, {"frequency_cm-1": 359, "symmetry": "B2u", "relative_intensity": null, "raman_active": false, "kinetic_energy": "O 95%"}, {"frequency_cm-1": 383, "symmetry": "Eg", "relative_intensity": null, "raman_active": true, "kinetic_energy": "O 76%"}, {"frequency_cm-1": 385, "symmetry": "A2g", "relative_intensity": null, "raman_active": false, "kinetic_energy": "O 79%"}, {"frequency_cm-1": 404, "symmetry": "Eu (⊥ c)", "relative_intensity": 2, "raman_active": false, "kinetic_energy": "O 82%"}, {"frequency_cm-1": 423, "symmetry": "A1u", "relative_intensity": null, "raman_active": false, "kinetic_energy": "Fe 56%, O 41%"}, {"frequency_cm-1": 426, "symmetry": "B1u", "relative_intensity": null, "raman_active": false, "kinetic_energy": "O 87%"}, {"frequency_cm-1": 426, "symmetry": "A2u (∥ c)", "relative_intensity": 7, "raman_active": false, "kinetic_energy": "O 77%, As 19%"}, {"frequency_cm-1": 443, "symmetry": "A1g", "relative_intensity": null, "raman_active": true, "kinetic_energy": "O 66%, As 18%, Fe 16%"}, {"frequency_cm-1": 450, "symmetry": "B2g", "relative_intensity": null, "raman_active": true, "kinetic_energy": "O 89%"}, {"frequency_cm-1": 457, "symmetry": "Eg", "relative_intensity": null, "raman_active": true, "kinetic_energy": "O 77%, As 18%", "motion": "stretches Fe–O"}, {"frequency_cm-1": 473, "symmetry": "Eu (⊥ c)", "relative_intensity": 2, "raman_active": false, "kinetic_energy": "O 82%", "motion": "stretches Fe–O"}, {"frequency_cm-1": 510, "symmetry": "A2u (∥ c)", "relative_intensity": 26, "raman_active": false, "kinetic_energy": "O 72%, As 26%"}, {"frequency_cm-1": 512, "symmetry": "B1u", "relative_intensity": null, "raman_active": false, "kinetic_energy": "O 74%, As 26%"}, {"frequency_cm-1": 528, "symmetry": "B2g", "relative_intensity": null, "raman_active": true, "kinetic_energy": "O 75%, As 25%"}, {"frequency_cm-1": 569, "symmetry": "A1g", "relative_intensity": null, "raman_active": true, "kinetic_energy": "O 77%, As 18%"}, {"frequency_cm-1": 580, "symmetry": "Eg", "relative_intensity": null, "raman_active": true, "kinetic_energy": "O 89%", "motion": "stretches As–O"}, {"frequency_cm-1": 585, "symmetry": "B2u", "relative_intensity": null, "raman_active": false, "kinetic_energy": "O 81%, As 19%", "motion": "stretches As–O"}, {"frequency_cm-1": 590, "symmetry": "Eu (⊥ c)", "relative_intensity": 64, "raman_active": false, "kinetic_energy": "O 87%", "motion": "stretches As–O"}, {"frequency_cm-1": 593, "symmetry": "B1g", "relative_intensity": null, "raman_active": true, "kinetic_energy": "O 81%, As 19%", "motion": "stretches As–O"}, {"frequency_cm-1": 634, "symmetry": "Eg", "relative_intensity": null, "raman_active": true, "kinetic_energy": "O 84%, As 16%", "motion": "stretches As–O"}, {"frequency_cm-1": 649, "symmetry": "Eu (⊥ c)", "relative_intensity": 75, "raman_active": false, "kinetic_energy": "O 84%, As 16%", "motion": "stretches As–O"}, {"frequency_cm-1": 710, "symmetry": "A2g", "relative_intensity": null, "raman_active": false, "kinetic_energy": "O 88%", "motion": "stretches As–O and Fe–O"}, {"frequency_cm-1": 712, "symmetry": "B2g", "relative_intensity": null, "raman_active": true, "kinetic_energy": "O 89%", "motion": "stretches As–O"}, {"frequency_cm-1": 740, "symmetry": "B1u", "relative_intensity": null, "raman_active": false, "kinetic_energy": "O 88%", "motion": "stretches As–O"}, {"frequency_cm-1": 754, "symmetry": "A1u", "relative_intensity": null, "raman_active": false, "kinetic_energy": "O 88%", "motion": "stretches As–O"}, {"frequency_cm-1": 756, "symmetry": "A2u (∥ c)", "relative_intensity": 2, "raman_active": false, "kinetic_energy": "O 91%", "motion": "stretches As–O and Fe–O"}, {"frequency_cm-1": 771, "symmetry": "Eu (⊥ c)", "relative_intensity": 0, "raman_active": false, "kinetic_energy": "O 92%", "motion": "stretches As–O"}, {"frequency_cm-1": 781, "symmetry": "Eg", "relative_intensity": null, "raman_active": true, "kinetic_energy": "O 92%", "motion": "stretches As–O"}, {"frequency_cm-1": 805, "symmetry": "A1g", "relative_intensity": null, "raman_active": true, "kinetic_energy": "O 91%", "motion": "stretches As–O"}, {"frequency_cm-1": 875, "symmetry": "A2u (∥ c)", "relative_intensity": 15, "raman_active": false, "kinetic_energy": "O 91%", "motion": "stretches Fe–O"}, {"frequency_cm-1": 879, "symmetry": "A2g", "relative_intensity": null, "raman_active": false, "kinetic_energy": "O 90%", "motion": "stretches Fe–O"}]}, "structure": {"cell": {"a": 8.694, "c": 16.225}, "sites": [["Ba", "8h", 0.1726, 0.6726, 0], ["Fe", "8f", 0, 0, 0.1396], ["As", "16l", 0.1363, 0.6363, 0.3353], ["O", "4a", 0, 0, 0.25], ["O", "8g", 0, 0.5, 0.1168], ["O", "32m", 0.0763, 0.2089, 0.103]], "relaxed_in": "r²SCAN+U (U = 2.5 eV on Fe)", "starting_structure": "a calculated one from the Open Quantum Materials Database"}, "ground_state": {"method": "r²SCAN+U", "program": "dft", "energy_above_hull_meV_per_atom": 0, "magnetic_order": "antiferromagnetic"}, "notes_on_the_results": {"notes": ["The Born charges, as means over directions and each element's atoms, are 2.84 for Ba, 3.47 for Fe, 2.56 for As and −2.08 for O. A line's dipole needn't follow from the mean Born charges, since their principal values run from 2.20 to 3.55 for Ba, from 2.34 to 4.03 for Fe, from 1.69 to 3.05 for As and from −3.90 to −1.04 for O."]}, "run_times": {"this_property": ["r²SCAN+U finite-difference Γ-point phonons with their ground state (76 atoms, 18 k-points, spin-polarised): 25 min on 16 vCPUs (Intel Xeon).", "r²SCAN+U single point with Berry-phase polarisation, 22 runs (76 atoms, 32 k-points, spin-polarised): 34 s to 5.4 min each on 16 vCPUs, summing to 56 min.", "HSE06 single point (76 atoms, 4 k-points, spin-polarised): 63 s on 16 vCPUs (AMD EPYC).", "HSE06 DFPT permittivity and Born charges with their ground state (76 atoms, 4 k-points, further k-points of its own for the field's response, spin-polarised): 14 min on 32 vCPUs (Intel Xeon).", "Together these used 30 vCPU-hours."]}}